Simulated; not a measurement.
{"property": "binding energies and charge levels of a defect pair", "host": "4H-SiC", "formula": "SiC", "space_group": "P6_3mc", "defect": "P on a site of C next to an interstitial O", "symbol": "P_C–O_i", "method": "The defects' values and the gaps are calculated by DFT, and not measured. The main ones are the hybrid HSE06's, with r²SCAN's beside them where those were obtained. The program is the DFT code, a plane-wave PAW code, at 420 eV, with one mean-value k-point in each supercell. In every functional the cell is held at r²SCAN's lattice, and the host's sites and the distances between them are r²SCAN's. At each charge r²SCAN relaxed many starts in the small cell (sites, bonds made or broken, spins and random moves), and the best of those in the main cell. HSE06 then relaxed the best few at the charges that might be stable, with further starts where a carrier might settle on one atom. In the main cell the lowest states' energies add r²SCAN's change from that k-point to a 2×2×2 mesh. Charged cells have Kumagai and Oba's correction (Phys. Rev. B 89, 195205), by our own code, with the static permittivity. Band edges are the perfect crystal's in the same functional, a hybrid's from a coarse mesh plus r²SCAN's change to a fine one, and they aren't shifted to the measured gap. As a check of the size, r²SCAN's lowest structures were relaxed again in the large cell. There is no spin–orbit coupling, dispersion term or vibrational energy. Each run's spin is collinear and fixed. Open shells with no net spin were tried only on dangling bonds in a covalent crystal, or where some moments had turned over by themselves. Holes on separate anions were mostly tried only with parallel spins, so their net spin is undecided.", "known_error": "Against 60 measured levels of pairs, most of them in Si and none a deep one in an oxide, this method's HSE06 missed by 0.09 eV on average and by at most 0.42, so close levels or spins may be in the wrong order, and 14 of the 60 came out metastable or at or beyond a band's edge. Against 18 measured binding energies HSE06 missed by 0.21 eV on average and by at most 0.74, nearly always binding too strongly. Other functionals' values weren't checked against measurements. Levels in wide-gap oxides and nitrides are probably less sure, since they move with the share of exact exchange. The large cell moved about 95% of r²SCAN's levels and bindings by 0.09 eV or less, though it tends to move a layered host's further. Searching 61 defects again, with three times the random moves, found a lower state in HSE06 for 5 of them, by 0.2 to 0.5 eV, and at 7 of 183 stable charges.", "definitions": "The two parts are nearest neighbours of their kinds of site, and an interstitial lies beside its partner or on an atom beside it. A binding energy is the separate parts' energy less the pair's, so it's positive where they attract. At a fixed charge the parts share it in the cheapest way that their counted states allow, which may leave a hole (h⁺) or an electron (e⁻) to the crystal. At a given Fermi level each has its own stable charge, and electrons come and go at that level. A neutral defect is the lowest of its neutral state and its charged ones with their carriers given to the crystal, at the band's edge or self-trapped. Each charge has the lowest sites, shape and spin that were found for it, so a level may join states on unlike sites. Levels are thermodynamic. Stable charges, structures and unlabelled values are HSE06's. A level at or just beyond an edge is of a localised state, and may lie inside the real gap, above all where HSE06's is too narrow. Another functional's values are for the same charges, from its own valence band, and may lie outside its own gap. They're left out where no such state was obtained in it, or its lowest isn't counted. A state isn't counted if a carrier has over 30% of its weight spread on the far half of the atoms, so shallow, hydrogen-like levels are missing, and such a donor or acceptor shows as charged across the gap. Nor is one in which the host breaks down at an extreme charge, by joining its anions with more holes than the parts bring or by further atoms leaving their sites, though most that have a milder charge's shape do count, as do most pairs with v_O at +2. Such states weren't searched in full. A state's energy is its cell's less the perfect cell's, with its electrons exchanged at the valence band's top and no reservoir for its atoms. Its nearest atoms are in Å from its middle. An atom's moment is the spin in its share of the cell, which can be a neighbour's dangling bond's. A small v is a vacancy.", "notes_with_values_in_HSE06_unless_they_name_another_method": ["Some of these results are doubtful; see the notes after them."], "band_gap_eV": {"HSE06": 3.14, "r2SCAN": 2.6}, "binding_energies": {"at_fixed_charge": [{"reaction": "P_C(+1) + O_i(0) → P_C–O_i(+1)", "binding_eV": {"HSE06": -0.14, "r2SCAN": -0.13, "r2SCAN_in_the_large_cell": -0.1}}, {"reaction": "P_C(+1) + O_i(-2) → P_C–O_i(-1)", "binding_eV": {"HSE06": 0.96, "r2SCAN": 0.95, "r2SCAN_in_the_large_cell": 0.95}}], "by_fermi_level_in_HSE06": [{"fermi_level": "the valence band's top", "reaction": "P_C(+1) + O_i(+1) + e⁻ → P_C–O_i(+1)", "binding_eV": {"HSE06": -0.51}}, {"fermi_level": "mid-gap", "reaction": "P_C(+1) + O_i(0) → P_C–O_i(+1)", "binding_eV": {"HSE06": -0.14}}, {"fermi_level": "the conduction band's bottom", "reaction": "P_C(+1) + O_i(-2) → P_C–O_i(-1)", "binding_eV": {"HSE06": 0.96}}], "between_neutral_defects_in_HSE06": {"binding_eV": {"HSE06": 0.01}, "with_their_carriers_in_the_crystal": ["P_C(+1)"]}}, "stable_charges_in_HSE06": [1, -1], "charge_transition_levels": [{"transition": "(+1/-1)", "above_valence_band_eV": {"HSE06": 1.94, "r2SCAN": 1.48, "r2SCAN_in_the_large_cell": 1.49}, "below_conduction_band_in_HSE06_eV": 1.2}], "levels_of_metastable_charges_between": [{"transition": "(+1/0)", "above_valence_band_eV": {"HSE06": 2.99, "r2SCAN": 2.34}, "below_conduction_band_in_HSE06_eV": 0.15}, {"transition": "(0/-1)", "above_valence_band_eV": {"HSE06": 0.89, "r2SCAN": 0.62}, "below_conduction_band_in_HSE06_eV": 2.25}], "levels_at_or_just_beyond_an_edge_in_HSE06": [{"transition": "(+3/+1)", "above_valence_band_eV": {"HSE06": -0.01, "r2SCAN": -0.43, "r2SCAN_in_the_large_cell": -0.4}, "below_conduction_band_in_HSE06_eV": 3.15}], "parts_alone": {"P_C": {"stable_charges_in_HSE06": [1], "charge_transition_levels": []}, "O_i": {"stable_charges_in_HSE06": [1, 0, -2], "charge_transition_levels": [{"transition": "(+1/0)", "above_valence_band_eV": {"HSE06": 0.37, "r2SCAN": 0.06, "r2SCAN_in_the_large_cell": 0.1}, "below_conduction_band_in_HSE06_eV": 2.77}, {"transition": "(0/-2)", "above_valence_band_eV": {"HSE06": 2.49, "r2SCAN": 2.01, "r2SCAN_in_the_large_cell": 2.01}, "below_conduction_band_in_HSE06_eV": 0.65}], "levels_of_metastable_charges_between": [{"transition": "(-1/-2)", "above_valence_band_eV": {"HSE06": 1.64, "r2SCAN": 1.19}, "below_conduction_band_in_HSE06_eV": 1.5}]}}, "states": [{"method": "HSE06, with r²SCAN's change to the finer mesh in its energy", "charge": 3, "stable_for_fermi_levels_eV": null, "net_spin_μB": 0, "structure": "One P lies 0.91 Å from a 4-fold site of C, with 1 O at 1.63 Å, 1 C at 1.83 Å and 3 Si at 2.10 to 2.38 Å. One O lies 0.89 Å from a 4-fold site of C, with 1 P at 1.63 Å and 2 Si at 1.75 to 1.77 Å. Those two atoms are 1.63 Å apart. Of the host's other atoms, these have drawn apart: Si–C from 1.88 to 2.82 Å.", "energy_eV": {"HSE06": -1068.355}, "of_which_Kumagai_Oba_correction_eV": 1.766}, {"method": "HSE06, with r²SCAN's change to the finer mesh in its energy", "charge": 2, "stable_for_fermi_levels_eV": null, "net_spin_μB": 1, "structure": "One O lies between the sites, with 1 P at 1.53 Å and 1 Si at 1.60 Å. One P lies 0.51 Å from a 4-fold site of C, with 1 O at 1.53 Å, 3 Si at 2.11 to 2.18 Å and 1 C at 2.73 Å. Those two atoms are 1.53 Å apart. Its largest moments, in μB, are 0.20 on P and 0.13 on O.", "energy_eV": {"HSE06": -1067.887}, "of_which_Kumagai_Oba_correction_eV": 0.874}, {"method": "HSE06, with r²SCAN's change to the finer mesh in its energy", "charge": 1, "stable_for_fermi_levels_eV": [0.0, 1.94], "net_spin_μB": 0, "structure": "One O lies between the sites, with 1 P at 1.56 Å and 1 Si at 1.59 Å. One P lies 0.50 Å from a 4-fold site of C, with 1 O at 1.56 Å, 3 Si at 2.11 to 2.13 Å and 1 C at 2.71 Å. Those two atoms are 1.56 Å apart.", "energy_eV": {"HSE06": -1068.371}, "of_which_Kumagai_Oba_correction_eV": 0.285, "nearest_atoms": ["O 0.43 0.38 0.52", "P -0.43 -0.38 -0.52", "Si 1.90 0.99 0.55", "Si -0.03 -0.15 -2.57", "Si -0.10 -2.27 0.39", "Si -1.94 0.82 0.39", "C 1.67 0.83 2.41", "Si 0.01 -0.11 2.78", "C 1.57 2.60 -0.29"], "next_state_found": {"method": "HSE06, with r²SCAN's change to the finer mesh in its energy", "higher_by_eV": {"HSE06": 0.05}, "net_spin_μB": 0, "structure": "One O lies between the sites, with 1 P at 1.54 Å and 1 Si at 1.59 Å. One P lies 0.48 Å from a 4-fold site of C, with 1 O at 1.54 Å and 3 Si at 2.10 to 2.12 Å. Those two atoms are 1.54 Å apart."}}, {"method": "HSE06, with r²SCAN's change to the finer mesh in its energy", "charge": 0, "stable_for_fermi_levels_eV": null, "net_spin_μB": 1, "structure": "One O lies between the sites, with 1 P at 1.55 Å and 1 Si at 1.61 Å. One P lies 0.48 Å from a 4-fold site of C, with 1 O at 1.55 Å and 3 Si at 2.11 to 2.14 Å. Those two atoms are 1.55 Å apart. No atom near it has a moment of 0.1 μB.", "energy_eV": {"HSE06": -1065.377}, "of_which_Kumagai_Oba_correction_eV": 0}, {"method": "HSE06, with r²SCAN's change to the finer mesh in its energy", "charge": -1, "stable_for_fermi_levels_eV": [1.94, 3.14], "net_spin_μB": 0, "structure": "One O lies between the sites, with 4 Si at 1.67 to 1.79 Å. One P lies on a 4-fold site of C, with 4 Si at 2.14 to 2.20 Å. Those two atoms are 3.87 Å apart.", "energy_eV": {"HSE06": -1064.486}, "of_which_Kumagai_Oba_correction_eV": 0.038, "nearest_atoms": ["O 0.00 0.00 -1.93", "P 0.00 0.00 1.93", "Si 0.00 0.00 -0.26", "Si 0.00 -1.71 -2.48", "Si -1.48 0.85 -2.48", "Si 1.48 0.85 -2.48", "Si -1.74 1.00 2.66", "Si 0.00 -2.01 2.66", "Si 1.75 1.01 2.67", "C 0.00 1.90 -3.19", "C 1.65 -0.95 -3.19", "C -1.65 -0.95 -3.19", "C 0.00 -1.89 -0.54", "C -1.64 0.95 -0.54", "C 1.64 0.95 -0.54"]}], "search": {"charges_tried": [-3, -2, -1, 0, 1, 2, 3, 4, 5], "r2SCAN_relaxations_in_the_small_cell": 604, "r2SCAN_relaxations_in_the_main_cell": 54, "HSE06_relaxations": 16}, "host_crystal": {"lattice": "relaxed in r²SCAN", "primitive_cell_Å": ["3.0775 0.0000 0.0000", "-1.5388 2.6652 0.0000", "0.0000 0.0000 10.0765"], "atoms_Å": ["Si 0.0000 0.0000 10.0762", "Si 0.0000 0.0000 5.0380", "Si 0.0000 1.7768 2.5194", "Si 1.5388 0.8884 7.5577", "C 0.0000 0.0000 1.8885", "C 0.0000 0.0000 6.9268", "C 0.0000 1.7768 4.4143", "C 1.5388 0.8884 9.4526"], "static_permittivity_in_r2SCAN_xx_yy_zz": [9.7, 9.7, 10.4], "supercells": {"small": {"atoms": 96, "nearest_image_Å": 10.7}, "main": {"atoms": 160, "nearest_image_Å": 12.3, "matrix": [[0, 4, 0], [2, -1, -1], [-5, -2, 0]], "k_point": [0.188, 0.145, 0.25]}, "large": {"atoms": 320, "nearest_image_Å": 15.9}}}, "notes_on_the_results": {"notes_with_values_in_HSE06_unless_they_name_another_method": ["P_C–O_i(+1) was, in r²SCAN, 0.16 eV lower with its parts further apart, which isn't counted."]}, "run_times": ["search of many r²SCAN relaxations, four at a time, in the small cell, 14 runs (96 to 97 atoms): 673 to 1,219 s each on 16 vCPUs (AMD EPYC).", "r²SCAN relaxation, in the main cell, 55 runs: 27 to 157 s each on 8 vCPUs (AMD EPYC, Intel Xeon).", "HSE06 band edges, in the primitive cell (8 atoms): 8 s on 32 vCPUs (AMD EPYC).", "r²SCAN band edges, in the primitive cell, 2 runs (8 atoms): 6 to 10 s each on 32 vCPUs (AMD EPYC).", "HSE06 relaxation, in the main cell, 17 runs: 5 to 13 s each on one H100.", "r²SCAN single point, in the main cell on 2×2×2 k-points, 29 runs: 30 to 96 s each on 16 vCPUs (AMD EPYC).", "r²SCAN single point, in the main cell, 12 runs: 19 to 50 s each on 8 vCPUs (AMD EPYC).", "r²SCAN relaxation, in the large cell: 31 s on 32 vCPUs (AMD EPYC).", "r²SCAN relaxation, in the large cell, 3 runs: 5 s each on one H100."]}